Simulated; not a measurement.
{"formula": "Zr2Zn3Sn", "space_group": "Fmmm", "property": "orbital make-up of the electronic states", "method": {"name": "r²SCAN, with Löwdin's projections of the states", "program": "our DFT code", "known_error": "In our tests on 61 crystals, our DFT code and VASP agreed within 0.05 eV on a centre and 1 point on a share nine times in ten, but another choice of orbitals often changes a share by 10 to 60% of itself, and typically moves a centre by 0.1 eV, or by 0.3 for an early metal's d and 0.7 for a metal's p."}, "notes": ["Our DFT code projects the states on free atoms' orbitals, made orthogonal by Löwdin's method, and our own script averages over energy, so counts and shares are approximate.", "A shell's centre is the mean energy of the middle 80% of its filled states, over all its element's atoms, and its marks are the means around their 10% and 90% points. Its count includes its share of the bonds, so a formally empty shell has one too.", "In our tests against measurement (in arXiv:1505.05245 and arXiv:2007.11150), r²SCAN put the d states of Zn and Cd 1.6 to 3.2 eV too high.", "Energies are from the Fermi level, and states are counted down to −17 eV. A shell may have gaps between its marks, so its centre is a mean and needn't be a level. Weight in a distant band can pull a mark far out, and the centre too.", "Densities of states are of both spins, and are converged to about 5%, except beside narrow peaks and in dips. Those at the Fermi level are averaged over about 0.1 eV, so beside a steep edge they take in its tail.", "The rest of the states lies in shells that aren't named, such as most elements' outer s, or in no orbital, as between the atoms. Most metals' empty p shells aren't projected on, so their neighbours' counts and shares take in part of that weight.", "These states are calculated without spin–orbit coupling, which would split Sn 5p."], "structure": {"cell": {"a": 6.522, "b": 8.803, "c": 15.257}, "sites": [["Zr", "8f", 0.25, 0.25, 0.25], ["Zr", "8g", 0.2481, 0, 0], ["Zn", "8i", 0, 0, 0.1605], ["Zn", "16m", 0, 0.241, 0.0801], ["Sn", "8i", 0, 0, 0.3338]], "relaxed_in": "r²SCAN", "starting_structure": "a calculated one from the Alexandria database"}, "values": {"filled_shells": {"Zr 4d": {"electrons_per_atom": 3.6, "centre_eV": -1.99, "lower_mark_eV": -5.9, "upper_mark_eV": -0.4}, "Zn 3d": {"electrons_per_atom": 9.9, "centre_eV": -7.6, "lower_mark_eV": -8.1, "upper_mark_eV": -7.1}, "Sn 5s": {"electrons_per_atom": 1.4, "centre_eV": -8.5, "lower_mark_eV": -9.9, "upper_mark_eV": -4.5}, "Sn 5p": {"electrons_per_atom": 3.5, "centre_eV": -3.4, "lower_mark_eV": -6.7, "upper_mark_eV": -1.5}}, "states_at_the_fermi_level_per_eV_per_atom": 0.35, "mean_states_per_eV_per_atom_in_ranges_from_the_fermi_level": {"−1.5 to 0 eV": 0.53, "−0.3 to 0 eV": 0.38, "0 to 0.3 eV": 0.3, "0 to 1.5 eV": 0.51}, "shares_at_the_fermi_level_percent": {"Zr 4d": 79, "Sn 5p": 2, "Zn 3d": 2, "the rest": 17}, "states_at_the_fermi_level_per_eV_per_atom_of_its_element": {"Zr 4d": 0.82, "Zn 3d": 0.012, "Sn 5s": 0.007, "Sn 5p": 0.051}}, "ground_state": {"method": "r²SCAN", "program": "our DFT code", "energy_above_hull_meV_per_atom": 27, "magnetic_order": "none"}, "notes_on_the_results": {"notes": ["Within 1.5 eV of the Fermi level the density of states, per eV and atom and averaged over about 0.1 eV, is highest (0.85) at the upper end of that range. Within 1.5 eV of the Fermi level it is lowest (0.26) at +0.35 eV."]}, "run_times": {"this_property": ["Our DFT code, r²SCAN single point with density of states (12 atoms, 7×7×7 k-mesh, 13×13×13 k-mesh for the density of states): 42 s on 16 vCPUs (AMD EPYC)."]}}